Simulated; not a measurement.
{"formula": "Nd(IO3)3", "space_group": "P2_1/c", "property": "point defect", "of": {"defect": "C on O's site", "site": ["O", "4e", 0.3595, 0.0859, 0.9471]}, "method": {"name": "r²SCAN supercell at one k-point, searched from several starting structures in PBEsol, corrected for its size, and set against HSE06's band edges", "program": "VASP 6.6.1, with our DFT code for the band edges and the permittivity, and pydefect 0.10.1 for the correction", "known_error": "Twenty-four acceptors' levels were 0.26 eV from measured ones on average, and mostly too deep; formation energies were 0.5 eV off for Schottky and Frenkel pairs, nearly all in halides, and a like calculation of neutral oxygen vacancies was 0.8 eV off."}, "notes": ["The remaining notes are on the crystal's structure and ground state.", "Nd is calculated as trivalent, with its 4f electrons held in the core, so their moment and levels are left out. Its PAW file is pslibrary's, regenerated with an added f projector that was set by agreement with VASP.", "The gap in r²SCAN is usually too narrow, but the 4f levels that are left out, above all Pr's and Tb's, can really lie inside a wide gap, and make the real one narrower still.", "The ground state's values with spin–orbit coupling are our DFT code's without it, plus the changes that VASP finds in r²SCAN, since our DFT code can't add it with our PAW files that hold 4f electrons in the core."], "caution": "Some of these results are doubtful; see the notes after them.", "structure": {"cell": {"a": 8.866, "b": 5.947, "c": 16.839, "beta": 114.56}, "sites": [["Nd", "4e", 0.1396, 0.2313, 0.0996], ["I", "4e", 0.0703, 0.1863, 0.3507], ["I", "4e", 0.3591, 0.6393, 0.5225], ["I", "4e", 0.4168, 0.5916, 0.801], ["O", "4e", 0.0609, 0.0528, 0.703], ["O", "4e", 0.0931, 0.0894, 0.458], ["O", "4e", 0.0952, 0.609, 0.67], ["O", "4e", 0.1349, 0.5975, 0.4911], ["O", "4e", 0.3338, 0.5892, 0.8829], ["O", "4e", 0.3428, 0.1834, 0.2548], ["O", "4e", 0.3595, 0.0859, 0.9471], ["O", "4e", 0.3702, 0.5003, 0.1329], ["O", "4e", 0.4028, 0.0304, 0.1194]], "relaxed_in": "r²SCAN", "starting_structure": "a calculated one from the Materials Project"}, "values": {"stable_charges": null, "transition_levels": null, "formation_energy_with_fermi_level_at_valence_band_top_eV": null, "formation_energy_with_fermi_level_in_mid_gap_eV": null}, "ground_state": {"method": "r²SCAN", "program": "our DFT code", "energy_above_hull_meV_per_atom": 0, "magnetic_order_without_4f_moments": "none"}, "notes_on_the_results": {"notes": ["Charges from +4 to −2 were calculated, in a supercell of 104 atoms whose images lie 10.7 Å apart. There, at one mean-value k-point, away from Γ, VASP relaxed 25 defect structures with PBEsol, and then, with r²SCAN, the best at each charge that the defect held. A relaxation stops, often at its first step in the second functional, once it is predicted to gain under 4 meV more in the first or 8 meV in the second, and that gain is counted. One that runs out of steps may have up to 50 meV left. The size correction (after Kumagai and Oba) uses a static permittivity of 8.8 to 15.2 by axis. Of three sites it is on the one that is lowest at a charge of −2, by 0.12 and 0.48 eV in PBEsol. Its other charges were started only there, and on another site its levels may differ. Of the nine sites that O has, only three were calculated.", "The band edges are HSE06's, by our DFT code, 4.9 eV apart. Aligned by the mean electrostatic potential, HSE06's valence-band top lies 0.66 eV below r²SCAN's, and its conduction-band bottom 0.35 eV above r²SCAN's, whose gap is 3.90 eV with the supercell's settings. These values leave out spin–orbit coupling, which narrows the ground state's gap by 0.09 eV. The 4f electrons of Nd are held in the core, so any band edge, level or trapping that they would bring is left out. Unless it is said below, a deep level stays put while those edges move, so its depth changes by that edge's shift.", "The defect's levels aren't settled, since at a charge of +4 a run didn't finish or didn't settle.", "The study goes on without counting those runs of the defect, so none of the numbers below is settled. The perfect crystal itself may gain by the distortion that one of the defect's states sets off. As the Fermi level rises through the gap, the defect's charge goes from +4 to +3, then +2, then +1, then −2. (+4/+3) lies 1.49 eV above the valence-band top and 3.41 eV below the conduction-band bottom. (+3/+2) lies 1.90 eV above the valence-band top and 3.00 eV below the conduction-band bottom. (+2/+1) lies 2.00 eV above the valence-band top and 2.91 eV below the conduction-band bottom. (+1/−2) lies 3.41 eV above the valence-band top and 1.50 eV below the conduction-band bottom. It takes more than one electron at once (negative U), and there the charge 0 lies 0.42 eV higher and −1 lies 0.50 eV higher.", "At a charge of −2, it has 1 O at 1.19 Å, where O had 1 I at 1.85 Å (of which 1 I is now 2.37 Å away), and lies 1.0 Å off the site, and one O atom has moved 2.6 Å off its site. At a charge of +1, with one unpaired electron and 47% of the atoms' spin on one I, it has 2 O at 1.16 Å, where O had 1 I at 1.85 Å (of which 1 I is now 3.30 Å away), and lies 2.1 Å off the site, and one O atom has moved 2.3 Å towards the defect's site. At a charge of +2, it has 2 O at 1.17 Å, where O had 1 I at 1.85 Å (of which 1 I is now 3.34 Å away), and lies 2.1 Å off the site, and one O atom has moved 2.2 Å towards the defect's site. At a charge of +3, with one unpaired electron and 83% of the atoms' spin on one I and two O, it has 2 O at 1.17 Å, where O had 1 I at 1.85 Å (of which 1 I is now 3.25 Å away), and lies 1.9 Å off the site, and one O atom has moved 2.2 Å towards the defect's site. At a charge of +4, it has 2 O at 1.22 Å, where O had 1 I at 1.85 Å (of which 1 I is now 2.35 Å away), and lies 1.9 Å off the site, and 2 O atoms have moved 1.3 to 1.7 Å towards the defect's site.", "Formation energy, not settled: 7.31 eV with the Fermi level in mid-gap (−0.54 eV at the valence-band top and 5.26 eV at the conduction-band bottom), with chemical potentials, counted from the elements at 0 K, of −4.60 eV for C and −0.09 eV for O, in equilibrium with I₂ gas at 1000 K and 1 bar, solid Nd₃IO₈ (structure by analogy) and solid Nd₂(CO₃)₃ (structure by analogy). By these energies the crystal can't form from I₂ and O₂ at 1000 K and 1 bar (−1.06 eV for I and −1.10 eV for O), so the growth that needs the least of those gases is taken, whether or not it is the best. Where the energy is below zero, the defect would form until it had moved the Fermi level. The competing phases have Nd only as trivalent, so a real phase with another valence could raise the defect's least cost.", "At a charge of +2 the defect can capture an electron from the conduction-band bottom, which frees 2.91 eV. Its luminescence isn't settled, since its levels aren't, so these numbers are only for information. The atoms then move, by 7.0 amu^½ Å in mass-weighted distance, and give 1.31 eV to phonons, so the emission peaks at 1.60 eV. Of that relaxation, 0.20 eV is the correction for the cell's size, mostly for the ions' polarisation beyond it. The motion and its forces are only those within the cell. By the forces that set off that motion, the phonons' mean energy is 38 meV, and so the Huang–Rhys factor is 35. That makes the band 0.52 eV wide at half its height in the cold, and 0.66 eV at 300 K. The two states' parabolas cross 0.49 eV up, which is the classical barrier to capture without light. Any error in HSE06's gap passes into these energies.", "At a charge of +4 at least one starting structure didn't settle, or rearranged the whole cell, and is left out.", "No charge more positive than +4 was calculated, though it may reach one, so a level may be missing, and the formation energy too high. At a charge of +1 and +2 it has moved so far that it is really an interstitial beside a vacancy. Only the nearest neighbours are listed, so longer bonds may be left out."]}, "run_times": {"this_property": ["Our DFT code, r²SCAN single point (52 atoms, 12 k-points): 10 s on 16 vCPUs (AMD EPYC).", "Our DFT code, HSE06 single point with band energies (52 atoms, 8 k-points, bands at 2 k-points): 5.0 min on 32 vCPUs (Intel Xeon).", "Our DFT code, r²SCAN single point with band energies (52 atoms, 30 k-points, bands at 4 k-points): 18 s on 16 vCPUs (Intel Xeon).", "Our DFT code, r²SCAN DFPT Γ-point phonons, permittivity and Born charges with their ground state (52 atoms, 12 k-points, 48-point k-mesh for the field's response in a reduced basis): 86 min on 16 vCPUs (AMD EPYC).", "pydefect, finite-size charge corrections, 30 runs: 2 to 4 s each on 4 vCPUs, summing to 76 s.", "Its runs, timed or not, include those on the perfect crystal, and any on an element, but not those behind its hull of competing phases."]}}